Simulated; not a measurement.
{"formula": "Rb6HgS4", "space_group": "P6_3mc", "property": "electric field gradients and quadrupole couplings", "method": {"name": "r²SCAN+rVV10", "program": "dft", "known_error": "These runs use's own PAW data, which differ from the ground state's."}, "notes": ["The gradients are for atoms at rest. Vzz is the tensor's principal value of largest size. A coupling is the size of eQVzz/h, for the isotope's tabulated quadrupole moment Q (Stone, IAEA, INDC(NDS)-0833, 2021). A site's number counts its element's sites in the structure's order.", "Spin–orbit coupling is left out, which can move the gradients at and beside Hg. In our tests it moved some heavy elements' by next to nothing, and Bi's in Bi₂Se₃ by over half.", "We haven't compared a gradient at Hg with measurement, so the known error doesn't cover it.", "The remaining notes are on the crystal's structure and ground state.", "The gap in r²SCAN+rVV10 is typically 20 to 30% too narrow, by our tests."], "structure": {"cell": {"a": 10.343, "c": 7.876}, "sites": [["Rb", "6c", 0.1488, 0.8512, 0], ["Rb", "6c", 0.4732, 0.5268, 0.3212], ["Hg", "2b", "1/3", "2/3", 0.6987], ["S", "2b", "1/3", "2/3", 0.0344], ["S", "6c", 0.1937, 0.8063, 0.5999]], "relaxed_in": "r²SCAN+rVV10", "starting_structure": "a calculated one from the Materials Project"}, "values": {"sites": {"Rb1": {"Vzz_1e21_V_per_m2": 4.19, "asymmetry": 0.66, "isotope": "87Rb", "quadrupole_coupling_size_MHz": 13.5, "highest_NQR_line_MHz": 7.24}, "Rb2": {"Vzz_1e21_V_per_m2": -4.36, "asymmetry": 0.11, "isotope": "87Rb", "quadrupole_coupling_size_MHz": 14.1, "highest_NQR_line_MHz": 7.05}, "Hg": {"Vzz_1e21_V_per_m2": 2.78, "asymmetry": 0.0, "Vzz_axis": "along c (towards a neighbouring S)", "isotope": "201Hg", "quadrupole_coupling_size_MHz": 26.0, "highest_NQR_line_MHz": 13.0}, "S1": {"Vzz_1e21_V_per_m2": 8.33, "asymmetry": 0.0, "isotope": "33S", "quadrupole_coupling_size_MHz": 14.0, "highest_NQR_line_MHz": 6.99}, "S2": {"Vzz_1e21_V_per_m2": 9.95, "asymmetry": 0.08, "isotope": "33S", "quadrupole_coupling_size_MHz": 16.7, "highest_NQR_line_MHz": 8.36}}}, "ground_state": {"method": "r²SCAN+rVV10", "program": "dft", "energy_above_hull_meV_per_atom": 0, "magnetic_order": "none"}, "run_times": {"this_property": ["r²SCAN+rVV10 single point with electric field gradients (22 atoms, 80 k-points): 61 s on 4 vCPUs (Intel Xeon)."]}}